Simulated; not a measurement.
{"material": "amorphous SiO₂/largely crystalline HfO₂ with an oxide layer of Ac, at 10.9×10¹⁴ cations/cm²", "family": "thinner and thicker dipole layers between amorphous silica and largely crystalline hafnia", "design": {"dopant": "Ac", "codopant": null, "share": 50, "cations": 12}, "added_cations_1e14_per_cm2": {"Ac": 10.88}, "method": "Learned potentials made this structure. NEP89 quenched the two films, and PET-MAD relaxed them, and then, with every mass set to 25 u, melted the middle of the stack at 5000 K, held it at 3200 K for 4.5 ps, cooled it to 1400 K in 9 ps and then to 100 K, and relaxed it. r²SCAN at 500 eV (PAW, Γ point, dipole correction) then relaxed it for up to 12 steps, towards 0.12 eV/Å. Atoms tagged 0 stayed where the potentials put them, and those tagged 2 moved as one body. The undoped stacks' and crystalline oxides' values were calculated beforehand in the DFT code, with the same PAW files. A threshold shift is the vacuum step of a blank, which is the same stack with a layer of HfO₂, less this stack's. The blank's layer has as many cations as this one. What HSE06 adds to the blank is taken from a blank with eight. No cell was tested for whether bonds still join the silica to the hafnia.", "check_against_measurements": "At this dose the method failed its check. With La, Al and Y, mean shifts from the blank were 0.37 V off, where predicting no shift gives 0.29, though the three came out in the measured order. From the stack with no layer, which wasn't the check's zero, they were 0.20 V off. The measured values were interpolated or scaled from other doses, and the other elements and quantities are unchecked at this one. No measured shift was compared for Ac.", "limits": "There is no silicon channel, gate metal or fixed charge, and the layer was put at the interface by hand. The potentials have no explicit long-range electrostatics. PET-MAD's energies favour large dipoles more than r²SCAN's do, so it probably exaggerates differences between layers. The slab's free faces can set its gap. The melt's height is fixed by an assumed volume for each oxide, which the added thickness mostly repeats.", "note": "This is one small glass. Its step scatters from glass to glass by 0.6 to 1.2 V, depending on the layer, so only the mean of many is a prediction. A state's shares are as the DFT code divides it among the atoms, and another division would give other shares.", "zero_of_the_shifts": "The blank only adds HfO₂ to HfO₂, which should shift nothing, yet its vacuum step lies 0.41 ± 0.05 V from that of the stack with no layer, for an unknown cause. So the zero of these shifts is unsure by about that much, and those from the blank were mostly more negative than the measured ones.", "threshold_shift_of_all_cells_V": {"mean": -0.761, "standard_error": 0.081, "cells": 127, "mean_from_the_stack_with_no_layer": -0.349}, "r2SCAN": {"vacuum_step_hafnia_less_silica_eV": -0.375, "slab_gap_eV": 3.695, "highest_filled_state_shares": {"Si": 0.0, "O": 0.89, "Hf": 0.02, "Ac": 0.09}, "lowest_empty_state_shares": {"Si": 0.07, "O": 0.58, "Hf": 0.12, "Ac": 0.23}, "threshold_shift_V": -0.671, "largest_force_left_eV_per_angstrom": 0.105, "dopants": {"Ac": {"effective_coordination_number": 5.57, "oxygen_bond_angstrom": 2.545, "share_of_its_oxygens_on_Si": 0.41, "share_of_its_oxygens_on_Hf": 0.51}}, "Si_O_Si_bridges": 41, "oxygens_on_one_Si": 14, "O_O_bonds": 0}, "structure_from_the_learned_potentials": {"cell_angstrom": [10.5, 10.5, 32.0], "elements": "Si O O Si Si Si Si O O Si Si O Si O O O O O O Si O O Si O O O O Si O Si O Si O O O O O O Si O O O Si O Si O Si Si O Si O Si Si O O Si O O O O O O O Si O Si O O O O O O O O O Hf Hf Hf O O O Hf O Hf O Hf O Hf Hf Hf O O O Hf O O Hf Hf O O Hf Hf O O O Hf O O Hf O O Hf O O O O O Hf Hf O O Hf O O Hf O O Hf Hf O O O O O O O O O O O Hf O O O O O Ac Ac Ac O Ac O Ac O Ac O Ac O O O O O O O Ac Ac Ac O O Ac Ac O O O", "tags": "000110000011010101110110011001011111011101001111100011011110010010101010121212222212222122112112112121211122111211212122112212222111211211211122111111111111111111111111111111", "positions_angstrom": [[0.76, 0.581, 6.11], [4.452, 4.374, 8.275], [8.65, 3.185, 6.999], [3.542, 7.152, 16.388], [2.899, 5.925, 13.852], [4.683, 7.5, 6.809], [5.706, 1.906, 6.202], [0.191, 9.733, 6.816], [2.17, 0.05, 5.457], [8.631, 1.666, 6.409], [9.668, 3.478, 10.571], [4.464, 7.832, 10.599], [9.533, 9.768, 7.959], [0.543, 10.406, 16.372], [4.379, 6.017, 6.196], [4.414, 5.615, 13.494], [1.183, 1.844, 7.035], [2.812, 1.967, 12.046], [1.85, 4.754, 13.375], [10.077, 1.205, 16.7], [5.341, 3.475, 5.937], [5.662, 9.882, 9.355], [7.176, 2.844, 12.279], [3.704, 10.429, 7.712], [3.813, 7.754, 8.165], [7.136, 4.327, 12.893], [10.308, 8.254, 11.663], [9.352, 4.511, 7.602], [2.787, 3.875, 6.299], [8.032, 0.507, 14.36], [4.206, 8.718, 5.818], [0.354, 4.109, 13.203], [10.237, 9.824, 9.431], [0.586, 2.442, 13.121], [9.538, 1.114, 18.241], [6.639, 8.658, 11.617], [7.197, 1.58, 5.659], [10.162, 4.536, 11.74], [3.226, 4.423, 9.354], [8.194, 2.902, 10.965], [8.646, 0.603, 7.652], [3.858, 3.91, 10.741], [1.56, 3.396, 7.246], [2.054, 3.38, 8.791], [3.176, 7.503, 9.625], [4.936, 7.556, 15.631], [0.607, 9.223, 10.661], [4.16, 2.407, 11.229], [1.96, 8.493, 10.059], [7.62, 7.162, 7.958], [9.89, 1.242, 5.416], [4.726, 0.668, 8.742], [5.934, 8.493, 10.182], [2.771, 5.916, 15.563], [8.622, 8.436, 7.955], [1.212, 1.671, 11.794], [6.954, 7.274, 9.501], [4.065, 1.396, 9.976], [7.812, 1.73, 13.284], [9.582, 4.357, 9.198], [0.354, 4.46, 6.967], [1.047, 0.042, 11.648], [4.675, 0.869, 5.482], [4.265, 4.461, 6.651], [0.329, 2.319, 10.574], [3.661, 10.243, 6.087], [2.697, 5.938, 9.659], [8.454, 5.859, 7.373], [2.545, 7.433, 13.414], [5.608, 1.663, 7.819], [8.691, 1.244, 15.733], [6.298, 7.531, 7.07], [6.807, 10.064, 17.55], [6.546, 1.592, 26.581], [9.898, 6.895, 20.764], [5.108, 1.591, 25.056], [8.064, 10.155, 19.102], [10.364, 5.086, 25.051], [6.22, 10.34, 24.769], [8.991, 5.085, 26.52], [3.694, 6.846, 24.576], [10.358, 1.591, 25.053], [7.033, 1.548, 19.344], [5.106, 8.592, 25.061], [3.692, 10.344, 24.573], [7.694, 10.34, 26.154], [8.953, 3.331, 24.568], [3.552, 6.971, 22.384], [7.696, 6.839, 26.154], [7.697, 3.336, 26.152], [1.587, 4.181, 18.767], [2.361, 8.84, 22.214], [3.735, 8.596, 26.533], [0.742, 5.23, 20.262], [9.761, 3.817, 20.472], [8.946, 6.841, 24.569], [3.67, 10.375, 22.442], [8.793, 10.372, 22.468], [1.294, 8.591, 26.581], [9.781, 5.093, 22.918], [2.444, 6.841, 26.158], [8.872, 3.284, 22.408], [6.229, 3.339, 24.76], [10.146, 1.672, 22.645], [2.558, 8.435, 16.558], [3.455, 3.17, 22.41], [0.98, 3.339, 24.761], [6.552, 5.087, 26.581], [0.798, 8.46, 20.995], [4.78, 10.192, 20.786], [4.863, 8.55, 22.938], [2.445, 3.339, 26.155], [1.92, 3.933, 21.368], [2.422, 1.333, 21.952], [0.973, 6.841, 24.768], [7.213, 6.5, 21.517], [0.971, 10.342, 24.767], [8.864, 6.937, 22.528], [2.441, 10.342, 26.157], [8.987, 8.591, 26.524], [6.865, 8.298, 19.398], [6.291, 8.368, 21.337], [3.736, 1.591, 26.53], [3.702, 3.337, 24.572], [6.274, 1.804, 21.181], [6.221, 6.842, 24.77], [1.3, 5.088, 26.581], [10.358, 8.592, 25.054], [5.112, 5.088, 25.057], [0.679, 6.652, 18.514], [5.925, 4.275, 18.253], [7.694, 8.623, 22.818], [8.943, 10.342, 24.567], [4.227, 5.086, 22.736], [4.878, 1.574, 22.924], [6.547, 8.59, 26.584], [9.921, 10.107, 20.728], [4.894, 3.008, 15.43], [1.294, 1.594, 26.582], [7.648, 1.588, 22.701], [0.698, 8.474, 17.645], [4.657, 7.134, 20.726], [3.74, 5.09, 26.526], [8.986, 1.586, 26.526], [1.981, 6.616, 21.114], [4.128, 0.912, 17.394], [6.103, 5.036, 14.982], [0.124, 5.106, 16.602], [2.924, 1.709, 15.548], [10.431, 7.603, 15.884], [7.661, 5.384, 19.391], [9.029, 9.789, 14.035], [6.298, 1.943, 17.109], [5.626, 2.313, 11.917], [4.932, 8.883, 13.575], [7.3, 10.262, 21.04], [0.93, 9.098, 14.132], [9.312, 8.851, 18.131], [10.222, 8.579, 22.857], [6.576, 10.384, 14.733], [8.301, 5.783, 17.019], [7.282, 7.099, 14.074], [1.674, 9.289, 19.324], [3.979, 6.74, 17.87], [4.414, 9.31, 18.569], [7.974, 8.164, 16.165], [8.3, 6.839, 12.106], [3.117, 10.308, 14.189], [4.565, 2.941, 20.754], [3.968, 4.893, 19.367], [0.787, 1.763, 20.197], [0.496, 2.516, 16.444], [9.898, 4.673, 14.324], [7.226, 3.617, 21.281]]}, "structure_after_r2SCAN": {"cell_angstrom": [10.5, 10.5, 32.0], "elements": "Si O O Si Si Si Si O O Si Si O Si O O O O O O Si O O Si O O O O Si O Si O Si O O O O O O Si O O O Si O Si O Si Si O Si O Si Si O O Si O O O O O O O Si O Si O O O O O O O O O Hf Hf Hf O O O Hf O Hf O Hf O Hf Hf Hf O O O Hf O O Hf Hf O O Hf Hf O O O Hf O O Hf O O Hf O O O O O Hf Hf O O Hf O O Hf O O Hf Hf O O O O O O O O O O O Hf O O O O O Ac Ac Ac O Ac O Ac O Ac O Ac O O O O O O O Ac Ac Ac O O Ac Ac O O O", "tags": "000110000011010101110110011001011111011101001111100011011110010010101010121212222212222122112112112121211122111211212122112212222111211211211122111111111111111111111111111111", "positions_angstrom": [[0.76, 0.581, 6.11], [4.452, 4.374, 8.275], [8.65, 3.185, 6.999], [3.262, 7.141, 16.337], [2.763, 5.882, 13.782], [4.683, 7.5, 6.809], [5.706, 1.906, 6.202], [0.191, 9.733, 6.816], [2.17, 0.05, 5.457], [8.631, 1.666, 6.409], [9.598, 3.44, 10.548], [4.445, 7.839, 10.58], [9.533, 9.768, 7.959], [0.273, 10.365, 16.338], [4.379, 6.017, 6.196], [4.302, 5.708, 13.437], [1.183, 1.844, 7.035], [2.721, 1.958, 11.982], [1.817, 4.626, 13.293], [9.809, 1.168, 16.616], [5.341, 3.475, 5.937], [5.651, 9.883, 9.34], [7.105, 2.813, 12.242], [3.704, 10.429, 7.712], [3.813, 7.754, 8.165], [7.072, 4.266, 12.906], [10.26, 8.191, 11.595], [9.352, 4.511, 7.602], [2.787, 3.875, 6.299], [7.838, 0.415, 14.244], [4.206, 8.718, 5.818], [0.289, 4.077, 13.142], [10.235, 9.828, 9.408], [0.484, 2.4, 13.075], [9.215, 1.125, 18.143], [6.632, 8.646, 11.599], [7.197, 1.58, 5.659], [10.124, 4.498, 11.679], [3.216, 4.433, 9.359], [8.101, 2.913, 10.892], [8.646, 0.603, 7.652], [3.823, 3.918, 10.742], [1.56, 3.396, 7.246], [2.054, 3.38, 8.791], [3.154, 7.51, 9.623], [4.688, 7.571, 15.682], [0.566, 9.188, 10.654], [4.092, 2.401, 11.215], [1.934, 8.497, 10.014], [7.62, 7.162, 7.958], [9.89, 1.242, 5.416], [4.726, 0.668, 8.742], [5.936, 8.489, 10.184], [2.586, 5.869, 15.489], [8.622, 8.436, 7.955], [1.126, 1.632, 11.751], [6.923, 7.261, 9.468], [4.014, 1.412, 9.929], [7.745, 1.614, 13.13], [9.582, 4.357, 9.198], [0.354, 4.46, 6.967], [0.986, 0.009, 11.613], [4.675, 0.869, 5.482], [4.265, 4.461, 6.651], [0.238, 2.263, 10.522], [3.661, 10.243, 6.087], [2.676, 5.947, 9.614], [8.454, 5.859, 7.373], [2.316, 7.344, 13.304], [5.608, 1.663, 7.819], [8.442, 1.175, 15.631], [6.298, 7.531, 7.07], [6.501, 10.015, 17.497], [6.143, 1.603, 26.512], [9.552, 6.91, 20.706], [4.705, 1.602, 24.986], [7.754, 10.142, 19.046], [9.96, 5.098, 24.982], [5.817, 10.351, 24.699], [8.588, 5.096, 26.45], [3.291, 6.858, 24.506], [9.955, 1.602, 24.983], [6.722, 1.532, 19.266], [4.702, 8.603, 24.992], [3.289, 10.355, 24.504], [7.29, 10.35, 26.084], [8.549, 3.342, 24.498], [3.211, 6.971, 22.292], [7.293, 6.85, 26.084], [7.294, 3.347, 26.082], [1.183, 4.112, 18.729], [2.01, 8.852, 22.161], [3.332, 8.607, 26.464], [0.384, 5.254, 20.214], [9.445, 3.796, 20.457], [8.543, 6.852, 24.499], [3.318, 10.385, 22.349], [8.452, 10.385, 22.386], [0.891, 8.602, 26.511], [9.425, 5.105, 22.868], [2.04, 6.852, 26.088], [8.527, 3.287, 22.327], [5.826, 3.35, 24.691], [9.784, 1.673, 22.654], [2.241, 8.404, 16.441], [3.126, 3.18, 22.321], [0.576, 3.35, 24.691], [6.149, 5.098, 26.512], [0.466, 8.479, 20.926], [4.447, 10.18, 20.722], [4.51, 8.556, 22.881], [2.042, 3.35, 26.085], [1.633, 3.969, 21.288], [2.092, 1.352, 21.855], [0.569, 6.852, 24.698], [6.864, 6.5, 21.491], [0.567, 10.353, 24.698], [8.512, 6.95, 22.452], [2.038, 10.353, 26.088], [8.584, 8.602, 26.454], [6.581, 8.26, 19.357], [5.948, 8.37, 21.271], [3.333, 1.602, 26.46], [3.298, 3.348, 24.502], [5.945, 1.808, 21.076], [5.818, 6.853, 24.7], [0.896, 5.099, 26.511], [9.954, 8.603, 24.984], [4.709, 5.099, 24.987], [0.387, 6.627, 18.498], [5.557, 4.291, 18.028], [7.348, 8.64, 22.75], [8.54, 10.353, 24.497], [3.907, 5.095, 22.725], [4.53, 1.569, 22.866], [6.144, 8.601, 26.514], [9.591, 10.137, 20.665], [4.63, 2.964, 15.28], [0.891, 1.605, 26.512], [7.299, 1.593, 22.606], [0.4, 8.44, 17.581], [4.317, 7.12, 20.669], [3.337, 5.101, 26.456], [8.583, 1.597, 26.457], [1.614, 6.622, 21.094], [3.8, 0.914, 17.312], [5.889, 5.022, 15.069], [-0.187, 5.071, 16.565], [2.638, 1.68, 15.364], [10.153, 7.552, 15.866], [7.26, 5.422, 19.286], [8.832, 9.683, 13.966], [6.004, 1.865, 16.96], [5.562, 2.289, 11.855], [4.742, 8.709, 13.479], [6.963, 10.259, 20.975], [0.758, 9.02, 14.116], [9.039, 8.872, 18.098], [9.869, 8.594, 22.801], [6.373, 10.334, 14.611], [7.966, 5.724, 16.92], [6.973, 7.075, 14.044], [1.363, 9.279, 19.27], [3.586, 6.771, 17.859], [4.091, 9.31, 18.439], [7.678, 8.211, 16.1], [8.231, 6.736, 12.223], [2.897, 10.224, 14.067], [4.246, 2.947, 20.687], [3.586, 4.841, 19.234], [0.481, 1.806, 20.044], [0.222, 2.479, 16.345], [9.831, 4.74, 14.199], [6.89, 3.62, 21.199]]}, "run_times": ["melt and quench of 2 cells with the learned potential PET-MAD, 64 runs (174 atoms): 2,699 to 5,147 s each on 4 vCPUs (AMD EPYC, Intel Xeon).", "r²SCAN relaxation, 128 runs (174 atoms): 419 to 4,135 s each on 16 vCPUs (AMD EPYC, Intel Xeon).", "a step, with no result as it stopped with an error, 8 runs: 7 to 9 s each on 16 vCPUs (AMD EPYC, Intel Xeon)."]}